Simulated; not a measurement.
{"formula": "NdAlGe", "space_group": "I4_1md", "property": "sound speeds, the Debye temperature, and rough estimates of the thermal conductivity", "method": {"name": "Christoffel's equation for sound, starting from the crystal as relaxed in BLYP", "program": "dft", "run_in": "BLYP", "by_quantity": ["Debye temperature, longitudinal speed of sound, transverse speed of sound: BLYP, from the elastic constants"], "in_general": "The elastic constants, from strained cells in the ground state's own method, give the speeds and the Debye temperature. Cahill's model gives the conductivity of a glass, and Slack's formula a rough one for the crystal, with no scattering calculated and the anharmonicity guessed from Poisson's ratio. In our test on 51 measured crystals, with r²SCAN's elastic constants, Slack's was typically off by a factor of 2.6, either way. The ground state's own program gives the stresses. Our own scripts fit the elastic constants to them, and apply the published formulas.", "caveats": ["Our PAW files hold the 4f electrons of Nd in the core, as those of a trivalent ion, so its 4f moments and levels are left out unless a method treats that shell by name."]}, "caution": "Some of these results are doubtful; see the notes after them.", "values": {"longitudinal_sound_speed_of_a_polycrystal_in_km/s": 4.47, "shear_sound_speed_of_a_polycrystal_in_km/s": 2.59, "Debye_mean_of_the_sound_speeds_in_km/s": 2.85, "highest_sound_speed_in_any_direction_in_km/s": 4.97, "lowest_sound_speed_in_any_direction_in_km/s": 2.17, "acoustic_impedance_of_a_polycrystal_in_MRayl": 25.6, "Debye_temperature_from_the_elastic_constants_in_K": 296, "least_lattice_thermal_conductivity_at_300_K_by_Cahill's_model_in_W/(m_K)": 0.61, "lattice_thermal_conductivity_at_300_K_by_Slack's_formula_in_W/(m_K)": null}, "structure": {"cell": {"a": 4.371, "c": 14.82}, "sites": [["Nd", "4a", 0, 0, 0], ["Al", "4a", 0, 0, 0.4162], ["Ge", "4a", 0, 0, 0.5832]], "relaxed_in": "BLYP", "starting_structure": "a calculated one from the Materials Project"}, "notes_on_the_results": {"notes": ["Sound, from the elastic constants by the DFT code's BLYP: in a polycrystal 4.47 km/s lengthwise and 2.59 in shear, from a bulk modulus of 63.2 GPa, a shear modulus of 38.2 GPa and a density of 5.72 g/cm³. Its acoustic impedance is 25.6 MRayl.", "The three waves' speeds in km/s are 3.99, 2.98 and 2.67 along a; 4.97, 2.67 and 2.67 along c. Over all directions they range from 2.17 to 4.97.", "Debye temperature: 296 K, from a mean speed of 2.85 km/s, which is over the single crystal's directions and weights the slowest waves most.", "Cahill's model gives 0.61 W/(m K) at 300 K for the conductivity that its lattice would have as a glass, which is roughly the least that it could have.", "In BLYP it is a metal, whose electrons carry and scatter heat, so Slack's estimate is left out.", "A strain moves atoms by up to 0.08 Å, so a constant may depend on the strain's size."]}, "run_times": {"this_calculation": ["BLYP relaxation in a fixed cell for the elastic constants, 5 runs (6 atoms, 16×16×16 k-mesh): from 14 s (3 steps) to 5.5 min (9 steps) on 16 vCPUs, summing to 8.2 min.", "BLYP single point for the elastic constants (6 atoms, 16×16×16 k-mesh): 23 s on 4 vCPUs (AMD EPYC).", "Together these used 2.2 vCPU-hours."]}}